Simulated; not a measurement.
{"step": "N–H + H′₂ → N–H′ + HH′", "site": "a dangling bond on N, backed by three Ga", "place": "0.8 Å into the GaN from interface 2, the N face, (000-1), of GaN under SiO₂", "stack": "SiO₂ on the polar faces of GaN", "series": ["the step X–H + H′₂ → X–H′ + HH′ (X is the site's own atom), at the dangling bonds in a stack of SiO₂ on the polar faces of GaN"], "model": "The clean cell has 266 atoms and is 11.5 × 11.5 Å in the plane. It repeats 12 Å of GaN and 13 Å of amorphous SiO₂, with no vacuum. In the plane the GaN has r²SCAN's lattice constant (a = 3.184 Å). The film is one small, fully bonded network of about 2.3 g/cm³, which stands in for the glass. Interface 1 has 12 Ga–O bonds to the film. Interface 2 has seven N–Si and four N–Ga bonds to the film, with four Ga atoms in the film beside it. Both faces' bonding was chosen by counting electrons, to fill every bond and to offset the crystal's polarisation. The cell has one threefold Ga atom and three threefold O atoms. The cell is one of 48 networks that were annealed by switching bonds under a model of springs, with six H atoms on chosen sorts of site. The learned potential PET-MAD relaxed the lowest, and r²SCAN chose among eight for a low energy, a clean gap, a small field in the channel and a usual density. The cell was aged until 47 anneals and pushes with PET-MAD proposed nothing that r²SCAN put 0.01 eV lower. r²SCAN then relaxed its atoms and its period. A real interface has many local structures, and this is only one.", "method": "Plane-wave PAW DFT in our DFT code, with waves that fade out about a cutoff of 510 eV and end at 561, the one k-point (¼, ¼, ¼) and 0.01 eV of Gaussian smearing. A model of springs sketched routes for this step, with its possible partners and the sides from which they meet. PET-MAD and another learned potential followed those, and proposed 2 routes. The meta-GGA r²SCAN took a single point at each one's top, and relaxed the ends of each, with all atoms free in a fixed lattice. It ran a climbing-image nudged elastic band of five inner images on 1 of them. The screened hybrid HSE06 then relaxed that route's ends and band again. The values in the double range-separated hybrid HISS are single points on HSE06's structures. The values in r²SCAN+rVV10 and the GGA RPBE are single points on r²SCAN's structures. The periodic images of each stage's fitted dipole are removed by this study's own model of layered dielectrics. Every functional's start, top and end were solved with a search for lower electronic states. This is one step at one site of one model, and another mechanism can be lower. The energies have no vibrations, tunnelling or temperature.", "known_errors": "Against 10 measured activation energies of H₂'s reaction with dangling bonds and of the H's loss, with zero-point terms, HSE06 was 0.35 eV off on average (16% of their size). That missed our marks, but beat predicting no change between like cases. The others' mean misses were: HISS 0.36 eV (17%), r²SCAN 0.39 eV (18%). At the Si and Ge of a channel, its barriers counted from H₂ in the gas were on average 0.33 eV too low (21%), and its energies to free an H atom 0.48 eV too high (18%). Some of the measured barriers count from H₂ dissolved in the oxide, which could move that first error by 0.1 eV (6%) either way. Those are all in Si, SiGe, SiC or SiO₂, and no other material's, passivant's or step's energy was checked. In 162 cases drawn at random, a wider search from another seed found a top over 0.1 eV lower in r²SCAN for 11, by up to 1.05 eV (65% of its barrier). In 124 cases, VASP's r²SCAN barrier on the same structures differed by 0.01 eV on average (0.9%).", "conventions": "The reaction energy is the end's less the start's. Each is this route's own local minimum, with the reactants or the products side by side, and their lowest form can lie well under it. Atoms keep their numbers in the clean stack, but for added ones and the site's own H, which follow those, and z runs across the layers. Each near atom is given in one periodic image, so a bond may cross the cell's edge. An IAO charge is an atom's charge in our DFT code's intrinsic atomic orbitals.", "bonds_in_HSE06": {"broken": ["N2–H267", "H268–H269"], "formed": ["N2–H268", "H267–H269"]}, "barrier_eV": {"HSE06": 2.26, "HISS": 2.46, "r²SCAN": 2.13, "r²SCAN+rVV10": 2.1, "RPBE": 2.2}, "reverse_barrier_eV": {"HSE06": 2.26, "HISS": 2.46, "r²SCAN": 2.13, "r²SCAN+rVV10": 2.1, "RPBE": 2.2}, "reaction_energy_eV": {"HSE06": 0.0, "HISS": 0.0, "r²SCAN": 0.0, "r²SCAN+rVV10": 0.0, "RPBE": 0.0}, "eV over the neutral passivated site alone and H₂ in the gas": {"start": {"HSE06": 0.01, "HISS": -0.01, "r²SCAN": -0.03, "r²SCAN+rVV10": -0.12, "RPBE": 0.09}, "top": {"HSE06": 2.26, "HISS": 2.45, "r²SCAN": 2.1, "r²SCAN+rVV10": 1.99, "RPBE": 2.29}, "end": {"HSE06": 0.01, "HISS": -0.01, "r²SCAN": -0.03, "r²SCAN+rVV10": -0.12, "RPBE": 0.09}}, "agreement_of_the_functionals": {"spread_of_the_barrier": "0.36 eV, or 16% of HSE06's barrier", "all_give_the_reaction_energy_one_sign": true}, "paths": {"HSE06": {"distance_along_it_angstrom": [0.0, 2.02, 4.25, 7.35, 11.44, 12.45, 14.41], "uncorrected_energy_eV": [0.0, 1.33, 1.36, 2.26, 1.38, 1.38, 0.0], "lengths_angstrom": {"N2–H267": [1.02, 2.1, 3.25, 3.03, 5.08, 5.4, 5.81], "N2–H268": [5.8, 6.01, 4.59, 2.95, 2.14, 2.07, 1.02], "H267–H269": [4.86, 3.97, 2.56, 0.94, 0.74, 0.74, 0.74], "H268–H269": [0.74, 0.74, 0.74, 0.96, 3.85, 3.51, 4.87]}}, "r²SCAN": {"distance_along_it_angstrom": [0.0, 1.83, 4.11, 7.28, 9.78, 12.82, 13.72], "uncorrected_energy_eV": [0.0, 1.3, 1.34, 2.13, 1.46, 0.01, 0.0], "lengths_angstrom": {"N2–H267": [1.03, 2.17, 3.15, 3.03, 4.49, 5.99, 5.81], "N2–H268": [5.62, 5.97, 4.61, 2.95, 2.72, 1.03, 1.03], "H267–H269": [5.14, 4.34, 2.64, 0.94, 0.74, 0.74, 0.74], "H268–H269": [0.74, 0.74, 0.74, 0.95, 2.16, 4.36, 4.86]}}}, "hydrogen's_vibrations_in_r²SCAN": {"moving_atoms_with_all_others_held": ["H267", "H268", "H269"], "harmonic_modes_per_cm": {"start": [27, 85, 138, 192, 217, 948, 1031, 3264, 4409], "top": ["1212i", 427, 641, 989, 1080, 1181, 1294, 2075, 2168], "end": [32, 108, 146, 206, 228, 948, 1031, 3264, 4409]}, "zero_point_energy_to_add_eV": {"barrier": {"H": -0.028, "D": -0.02}, "reverse_barrier": {"H": -0.032, "D": -0.023}, "reaction_energy": {"H": 0.004, "D": 0.003}}}, "rates": {"about": "Estimates as (kT/h) exp(−barrier/kT), with any zero-point term above, and with no entropy or tunnelling. They are for atoms that already lie as at that end, so the supply of a reactant isn't in them. A barrier under 0.15 eV has none, nor has a path with no top between its ends, or an end that is held or that lies over a dip. The isotope ratio is from the harmonic partition functions of the modes above. An error of 0.1 eV is a factor of 18 at 125 °C, and of 6 at 400 °C.", "forward at 125 °C": {"log10_per_second": {"HSE06": -15.3, "HISS": -17.9, "r²SCAN": -13.7, "r²SCAN+rVV10": -13.3, "RPBE": -14.6}, "spread_in_decades": 4.6, "rate_over_that_with_D_for_every_moving_H": 3.7}, "forward at 400 °C": {"log10_per_second": {"HSE06": -3.6, "HISS": -5.1, "r²SCAN": -2.6, "r²SCAN+rVV10": -2.4, "RPBE": -3.1}, "spread_in_decades": 2.7, "rate_over_that_with_D_for_every_moving_H": 2.8}, "reverse at 125 °C": {"log10_per_second": {"HSE06": -15.3, "HISS": -17.8, "r²SCAN": -13.6, "r²SCAN+rVV10": -13.3, "RPBE": -14.5}, "spread_in_decades": 4.5, "rate_over_that_with_D_for_every_moving_H": 3.7}, "reverse at 400 °C": {"log10_per_second": {"HSE06": -3.5, "HISS": -5.0, "r²SCAN": -2.6, "r²SCAN+rVV10": -2.3, "RPBE": -3.1}, "spread_in_decades": 2.7, "rate_over_that_with_D_for_every_moving_H": 2.8}}, "electrons_in_HSE06": {"gap of GaN, eV": 3.21, "start": {"iao_charges": {"H267": 0.33, "H268": -0.01, "H269": 0.01, "N2": -0.83}}, "top": {"iao_charges": {"H267": 0.28, "H268": 0.28, "H269": -0.13, "N2": -0.93}, "localised orbitals over the valence edge of GaN": [{"eV": 0.51, "spin": "both", "filling": 1.0, "largest_shares": {"N2": 0.6}}]}, "end": {"iao_charges": {"H267": -0.01, "H268": 0.33, "H269": 0.01, "N2": -0.83}}}, "ends_in_HSE06": {"start": [{"atom": "H267", "bonds_angstrom": {"N2": 1.023}}, {"atom": "H268", "bonds_angstrom": {"H269": 0.744}}, {"atom": "H269", "bonds_angstrom": {"H268": 0.744}}, {"atom": "N2", "bonds_angstrom": {"H267": 1.023, "Ga18": 1.922, "Ga16": 1.932, "Ga28": 1.935}, "bond_angles_degrees": [106.7, 107.8, 108.0, 110.5, 111.1, 112.6]}], "end": [{"atom": "H267", "bonds_angstrom": {"H269": 0.745}}, {"atom": "H268", "bonds_angstrom": {"N2": 1.023}}, {"atom": "H269", "bonds_angstrom": {"H267": 0.745}}, {"atom": "N2", "bonds_angstrom": {"H268": 1.023, "Ga18": 1.922, "Ga16": 1.933, "Ga28": 1.935}, "bond_angles_degrees": [106.7, 107.8, 108.0, 110.5, 111.1, 112.6]}]}, "near_atoms_in_HSE06_angstrom": {"start": {"H269": [-2.09, 0.17, -2.14], "H267": [-0.19, 0.01, 2.33], "H268": [-2.77, 0.11, -1.84], "O167": [-0.57, -1.89, 1.07], "O162": [0.65, 1.98, 0.9], "O163": [-2.11, 1.54, 0.89], "O252": [-0.03, -1.69, -2.4], "Si205": [0.63, -2.79, 1.59], "Ga161": [-0.91, 2.83, 1.27], "N2": [-0.2, 0.06, 3.36], "O168": [-3.37, -0.83, 0.96], "Ga18": [1.56, 0.59, 3.94], "Ga28": [-1.56, 1.33, 3.87], "Ga16": [-0.64, -1.7, 4.0], "N1": [0.69, -2.95, 3.35], "N3": [-1.08, 3.08, 3.23], "N9": [-2.37, -2.22, 3.41], "O220": [-2.83, 0.27, -5.21], "N33": [1.56, 0.57, 5.87], "O256": [-4.83, 1.28, -3.59], "O230": [-4.61, -1.26, -3.86], "N43": [-1.54, 1.32, 5.82], "N31": [-0.62, -1.73, 5.92], "Ga47": [-0.21, 0.07, 6.5]}, "top, those over 0.1 Å from the start": {"H269": [0.0, 0.0, 0.0], "H267": [0.29, 0.77, 0.47], "H268": [-0.24, -0.76, 0.53], "O167": [-0.57, -1.89, 0.97]}, "end, those over 0.1 Å from the start": {"H267": [-2.76, 0.15, -1.86], "H268": [-0.19, 0.01, 2.33]}}, "run_times": ["r²SCAN relaxation in our DFT code (266 atoms): 59 s on 16 vCPUs (AMD EPYC).", "r²SCAN single point with a search for lower states in our DFT code, 4 runs (266 to 268 atoms): 203 to 361 s each on 16 vCPUs (AMD EPYC, Intel Xeon).", "sketches of the reaction's routes from a model of springs: 5 s on 2 vCPUs (AMD EPYC).", "searches for saddles and their ends with a learned potential, and not DFT (268 atoms): 38 s on one shared H100.", "r²SCAN single point in our DFT code, 2 runs (268 atoms): 62 to 307 s each on 16 vCPUs (Intel Xeon).", "r²SCAN relaxation of a reaction's end in our DFT code, 4 runs (268 atoms): 113 to 1,067 s each on 16 vCPUs (AMD EPYC, Intel Xeon).", "search of the reaction's routes with the learned potential PET-MAD (268 atoms): 1,053 s on 16 vCPUs (AMD EPYC).", "r²SCAN elastic band in our DFT code (268 atoms): 3,021 s on 16 vCPUs (Intel Xeon).", "HSE06 relaxation in our DFT code (266 atoms): 371 s on 16 vCPUs (AMD EPYC).", "HSE06 single point with a search for lower states in our DFT code (266 atoms): 41 s on one H200.", "HSE06 relaxation of a reaction's end in our DFT code, 2 runs (268 atoms): 414 to 1,764 s each on 16 vCPUs (Intel Xeon).", "HSE06 elastic band in our DFT code (268 atoms): 4,815 s on 32 vCPUs (AMD EPYC).", "HSE06 single point with a search for lower states in our DFT code, 3 runs (268 atoms): 904 to 1,708 s each on 32 vCPUs (AMD EPYC, Intel Xeon).", "HISS single point with a search for lower states in our DFT code, 3 runs (268 atoms): 753 to 1,507 s each on 32 vCPUs (AMD EPYC, Intel Xeon).", "HISS single point with a search for lower states in our DFT code (266 atoms): 93 s on one H200.", "RPBE single point with a search for lower states in our DFT code, 4 runs (266 to 268 atoms): 166 to 612 s each on 16 vCPUs (AMD EPYC, Intel Xeon).", "r²SCAN+rVV10 single point with a search for lower states in our DFT code, 4 runs (266 to 268 atoms): 204 to 562 s each on 16 vCPUs (AMD EPYC, Intel Xeon).", "r²SCAN displacements of hydrogen in our DFT code, 3 runs (268 atoms): 498 to 607 s each on 16 vCPUs (AMD EPYC)."]}